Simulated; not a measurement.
{"formula": "La2PtZn3Al4", "space_group": "P-4m2", "property": "Bader charges", "method": {"name": "r²SCAN, with Bader's analysis of the density", "program": "our DFT code", "known_error": "In our tests on over 100 crystals, our DFT code's and VASP's mean charges of an element differed by 0.01 e in the median, and by about 0.3 e at most, in perchlorates, where our DFT code's match a calculation with all the electrons."}, "notes": ["Sites are numbered by element in the order of the structure's list, and are given only where an element's atoms differ by 0.05 e or more.", "A Bader charge is not an oxidation state: in a salt it's usually smaller, and in an alloy it also counts how the atoms share the space.", "Our own script averages the atoms' charges, and gives any maximum of the density on a bond between two like atoms of a non-metal or metalloid to those atoms.", "Electrons between the atoms, as in an electride, count as an atom's unless the density has a maximum there.", "The values leave out spin–orbit coupling."], "values": {"mean_charges_e": {"La": 1.47, "Pt": -2.59, "Zn": -1.31, "Al": 0.9}, "charges_of_unlike_sites_e": {"Zn1": -0.79, "Zn2": -1.57, "Al1": 0.57, "Al2": 0.57, "Al3": 1.22}, "mean_basin_volumes_Å3": {"La": 22.7, "Pt": 30.6, "Zn": 22.9, "Al": 13.3}}, "structure": {"cell": {"a": 4.312, "c": 10.65}, "sites": [["La", "2g", 0, 0.5, 0.2459], ["Pt", "1a", 0, 0, 0], ["Zn", "1b", 0.5, 0.5, 0], ["Zn", "2g", 0, 0.5, 0.6373], ["Al", "1c", 0.5, 0.5, 0.5], ["Al", "1d", 0, 0, 0.5], ["Al", "2g", 0, 0.5, 0.877]], "relaxed_in": "r²SCAN", "starting_structure": "a calculated one from the Alexandria database"}, "ground_state": {"method": "r²SCAN", "program": "our DFT code", "energy_above_hull_meV_per_atom": 48, "magnetic_order": "none"}, "run_times": {"this_property": ["Our DFT code, r²SCAN single point with Bader charges (10 atoms, 432 k-points): 46 s on 4 vCPUs (AMD EPYC)."]}}